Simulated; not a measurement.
{"formula": "YbSi2", "space_group": "I4_1/amd", "property": "electric field gradients and quadrupole couplings", "method": {"name": "r²SCAN", "program": "dft", "known_error": "In our tests on 74 crystals, 83 quadrupole couplings of various elements lay typically 10% from the measured ones, and within 25% four times in five, though small ones can be far off."}, "notes": ["The gradients are for atoms at rest. Vzz is the tensor's principal value of largest size.", "Spin–orbit coupling is left out, which can move the gradients at and beside Yb. In our tests it moved some heavy elements' by next to nothing, and Bi's in Bi₂Se₃ by over half.", "The remaining notes are on the crystal's structure and ground state.", "r²SCAN binds trivalent Yb too weakly, by about 0.6 eV for each Yb atom beyond its usual error, and divalent YbCl₂ by 0.4, in our tests against measurement. It also puts Yb's filled 4f levels too high, which narrows the gap of a compound of divalent Yb or closes it."], "caution": "Some of these results are doubtful; see the notes after them.", "structure": {"origin_choice": 2, "cell": {"a": 4.086, "c": 13.513}, "sites": [["Yb", "4a", 0, 0.75, 0.125], ["Si", "8e", 0, 0.25, 0.2909]], "relaxed_in": "r²SCAN", "starting_structure": "a calculated one from the Materials Project"}, "values": {"sites": {"Yb": {"Vzz_1e21_V_per_m2": null}, "Si": {"Vzz_1e21_V_per_m2": -2.23, "asymmetry": 0.9, "Vzz_axis": "at right angles to c"}}}, "ground_state": {"method": "r²SCAN", "program": "dft", "energy_above_hull_meV_per_atom": 0, "magnetic_order": "none"}, "notes_on_the_results": {"notes": ["In 10²¹ V/m², Vzz comes out as −1.83 (asymmetry 0.00) at Yb. That isn't given as a value, since the f shell may be partly filled, and this calculation can't be relied on for which of its orbitals are filled.", "By Löwdin's projections, Si's p orbital along the axis of Vzz holds 1.11 electrons, and the two across it 0.89 each on average. These counts move charge from anions to cations, so they compare only between sites with like neighbours, and to about 0.03 electron. In our tests such counts followed large changes of a gradient, but not always those of about 10%.", "Where the asymmetry is near 1, Vzz's sign and axis say little.", "The remaining notes are on the crystal's structure and ground state.", "Only estimates put some other structures of this formula higher, so one may still be lower. They rest partly on a stored DFT result in the DFT code's r²SCAN+rVV10, shifted by a fit to the scale of the DFT code's r²SCAN, and partly on structures that a learned potential relaxed, and DFT didn't.", "Spin–orbit coupling takes the ground state's density of states at the Fermi level from 0.38 to 0.48 per eV per atom."]}, "run_times": {"this_property": ["r²SCAN single point with electric field gradients (6 atoms, 3,456 k-points): 13 s on 16 vCPUs (AMD EPYC).", "r²SCAN single point with electric field gradients (6 atoms, 1,728 k-points): 23 s on 4 vCPUs (AMD EPYC).", "r²SCAN single point (6 atoms, 800 k-points): 17 s on 4 vCPUs (AMD EPYC).", "Together these used 6.1 vCPU-minutes."]}}